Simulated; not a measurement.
{"formula": "Ti2PtCu", "space_group": "P4/mmm", "property": "electric field gradients and quadrupole couplings", "method": {"name": "r²SCAN", "program": "dft", "known_error": "These runs use the DFT code's usual PAW data, as the ground state did."}, "notes": ["The gradients are for atoms at rest. Vzz is the tensor's principal value of largest size. A coupling is the size of eQVzz/h, for the isotope's tabulated quadrupole moment Q (Stone, IAEA, INDC(NDS)-0833, 2021).", "Spin–orbit coupling is left out, which can move the gradients at and beside Pt. In our tests it moved some heavy elements' by next to nothing, and Bi's in Bi₂Se₃ by over half.", "We haven't compared a gradient at Pt with measurement, so the known error doesn't cover it.", "The gradients are those of the magnetic state, whose order, uneven filling of the orbitals or slight distortion can give a site a gradient or an asymmetry that the structure's symmetry forbids. Where it makes a site's atoms differ, the largest is given. An NQR line leaves out the hyperfine field of that order, which would split it.", "The remaining notes are on the crystal's structure and ground state.", "r²SCAN can give a metal moments that are too large, or that the real one lacks, and can choose the wrong order."], "caution": "Some of these results are doubtful; see the notes after them.", "structure": {"cell": {"a": 3.933, "c": 3.826}, "sites": [["Ti", "2e", 0, 0.5, 0.5], ["Pt", "1a", 0, 0, 0], ["Cu", "1c", 0.5, 0.5, 0]], "relaxed_in": "r²SCAN", "starting_structure": "a calculated one from the Alexandria database"}, "values": {"sites": {"Ti": {"Vzz_1e21_V_per_m2": -1.13, "asymmetry": 0.23, "isotope": "49Ti", "quadrupole_coupling_size_MHz": 6.75, "highest_NQR_line_MHz": 1.44}, "Pt": {"Vzz_1e21_V_per_m2": -12.6, "asymmetry": 0.0, "Vzz_axis": "along c"}, "Cu": {"Vzz_1e21_V_per_m2": -1.67, "asymmetry": 0.0, "isotope": "63Cu", "quadrupole_coupling_size_MHz": 8.91, "highest_NQR_line_MHz": 4.46}}}, "ground_state": {"method": "r²SCAN", "program": "dft", "energy_above_hull_meV_per_atom": 61, "magnetic_order": "antiferromagnetic"}, "notes_on_the_results": {"notes": ["By Löwdin's projections in the DFT code, Pt's d orbitals hold 8.97 electrons, and dxy + dx²−y² − (dxz + dyz)/2 − dz² is +0.03, with z along the axis of Vzz. These counts move charge from anions to cations, so they compare only between sites with like neighbours, and to about 0.03 electron. A positive imbalance makes Vzz more positive, but uneven p orbitals, which aren't counted, often outweigh it.", "The gradient at Pt is what is left of large parts that cancel.", "At Ti and Cu, a coarser mesh of k-points may change the gradient by up to a quarter, or by 0.04 × 10²¹ V/m² where it is small."]}, "run_times": {"this_property": ["r²SCAN single point with electric field gradients (8 atoms, 3,388 k-points, spin-polarised): 26 s on 16 vCPUs (AMD EPYC).", "r²SCAN single point with electric field gradients on a coarser k-mesh as a check (8 atoms, 1,536 k-points, spin-polarised): 4.3 min on 4 vCPUs (Intel Xeon).", "r²SCAN single point (8 atoms, 1,728 k-points, spin-polarised): 26 s on 16 vCPUs (AMD EPYC).", "Together these used 31 vCPU-minutes."]}}